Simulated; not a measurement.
{"step": "MoOCl3* → MoOCl2* + Cl*", "face": "Mo₃Si(110)", "about": "Part of a network of reactions for the thermal atomic layer deposition of Mo3Si on itself. The slab was cut from the crystal at rev-vdW-DF2's lattice (a = 4.891 Å), and is 6.7 Å thick, with its lowest 44% of atoms held and Si outermost. In rev-vdW-DF2 it had the lowest surface energy of 15 endings of 5 low-index faces that aren't polar, each in its smallest cell, at chemical potentials midway between those of the film's equilibria with its two neighbouring solids. In rev-vdW-DF2's tests of this slab with Cl, CO and an adatom, a finer k-mesh than the energies' moved an energy of adsorption by up to 0.008 eV (0.5%), a wider cell (where the site was the same) by 0.005 eV (0.3%), and more held layers by 0.05 eV (3.1%), where the percentages are of those energies' mean size.", "method": "Plane-wave PAW DFT in our DFT code. rev-vdW-DF2 made the structures and vibrations, from starts that learned potentials proposed, and r²SCAN+rVV10, optB88-vdW and RPBE are single points on those structures. optB88-vdW is close kin to rev-vdW-DF2, so their agreement shows little, and RPBE has no dispersion, so it binds large fragments too weakly. A star marks what is adsorbed. Each fragment is alone in its cell on a clean face, where a film that grows is crowded and rough. Energies are electronic, with no zero-point energy unless they say so. The slab is Mo48Si24, with its lowest 32 atoms held, in a cell of 1.35 nm² by 22.5 Å, with a dipole correction. Its k-mesh is 2×2 shifted for structures and 3×3 shifted for energies, which are extrapolated from a Gaussian smearing of 0.2 eV. Each energy had a search for lower electronic states. rev-vdW-DF2's also tested for a magnet, and the other methods have spin only where it found one. Wavenumbers are with the slab held still, so by the reduced mass the stretch of a bond to one of its atoms is too low, by up to about half where that atom is much the lighter. Reactants and products are each at their lowest found, and apart, from runs that aren't among those timed here. For a metal complex that any cycle doses, a whole silane, H2, O2, O3 and N2O, that is only among the forms in which it lands from the gas. Free molecules and solids were relaxed in rev-vdW-DF2 too, in cells and meshes of their own, and each method has one cutoff for them and the slab. Atoms count as bonded within 1.22 times the sum of their covalent radii plus 0.1 Å, and hollows of different stacking aren't told apart.", "search": "The learned potential PET-MAD began 18 scans and 40 guesses with the bonds half made, and refined the lowest, which it also tried at 24 other places. Another learned potential climbed from 32 copies of the lowest tops. DFT tried 3 of the lowest paths, and a lower one may exist. Moves between sites and conformers are taken to be faster than the step. One calculator jumped between all these structures, which is the likely cause of any warning on its trajectory's energy.", "known_errors": ["Against 15 barriers of small molecules on Ru, Rh, Ir and NiAl, derived from measurements (three are those of functionals that match molecular beams, one of them RPBE), the mean absolute error was 0.41 eV (46% of the mean size) in rev-vdW-DF2, 0.50 (55%) in r²SCAN+rVV10, 0.35 (39%) in optB88-vdW and 0.16 (18%) in RPBE. On average rev-vdW-DF2 put the 7 from the gas 0.56 eV (77%) too low, the 5 splittings on the surface 0.29 eV (31%) too low and the 3 recombinations 0.28 eV (22%) too high. In rev-vdW-DF2, 29 differences between them of over 0.2 eV (0.87 on average) were 58% off, and 86% had the right sign. So rev-vdW-DF2 missed our pass mark (0.2 eV and 25%, with differences under 50% off and 85% right in sign). RPBE met it. Trends between faces are barely tested. No measured case had a halogen, a precursor or a large ligand, or was on Mo or a silicide.", "In all 26 whole reactions that were checked against tabulated enthalpies (of metal halides, carbonyls and RuO₄), all four methods put the way from the gaseous precursor to the film too far uphill, by a mean 1.6 to 1.9 eV a molecule (47% to 57% of the mean size). Their spread doesn't show this error, and how it's shared among the steps is unknown.", "A random 162 steps were searched again on PET-MAD alone, about three times as hard and from another seed. In rev-vdW-DF2 its top was over 0.1 eV lower (about 14% of a typical barrier) in 24, and that much higher in 11. Only 10 of the lower ones were converged saddles that lead to the products, and those were at most 0.5 eV lower.", "As a test of the program alone, VASP made r²SCAN+rVV10 single points on the same structures for 1099 steps of smaller fragments without spin. Its barriers differed from our DFT code's by a mean 0.004 eV (0.6% of their mean size), and by at most 0.03."], "outcome": "The top is a saddle that was converged on DFT's forces, with a negative curvature along its mode. DFT relaxations from its two sides gave the structures before and after it. Those could stop at 0.05 eV/Å, so either may be a shelf and no true minimum.", "top_above_the_reactants_eV": {"rev-vdW-DF2": 0.14, "r²SCAN+rVV10": 0.18, "optB88-vdW": 0.12, "RPBE": -0.19, "range": "0.37 eV, 235% of their mean size (0.06 eV without RPBE)"}, "top_above_the_free_molecule_eV": {"rev-vdW-DF2": -3.1, "r²SCAN+rVV10": -3.07, "optB88-vdW": -3.06, "RPBE": -1.38, "range": "1.72 eV, 65% of their mean size (0.04 eV without RPBE)", "signs": "agree"}, "reaction_energy_eV": {"rev-vdW-DF2": -0.19, "r²SCAN+rVV10": -0.18, "optB88-vdW": -0.19, "RPBE": -0.49, "range": "0.31 eV, 118% of their mean size (0.01 eV without RPBE)", "signs": "agree"}, "rates": {"about": "By transition-state theory, at kT/h over the highest in free energy of the top and the two sides, with no tunnelling, diffusion or count of equivalent paths. Where two fragments meet, a constant is per site, and is to be multiplied by both coverages. The adsorbate's atoms vibrate harmonically on a rigid slab, with imaginary modes and those under 50 cm⁻¹ raised to that, which understates the entropy of what is loosely bound.", "°C": [200, 300, 400], "forward": {"rev-vdW-DF2_zero_point_change_to_the_top_eV": -0.01, "rev-vdW-DF2_prefactor_over_the_top_at_300_°C_per_s": "1.1e+13", "log10_rate_constant_per_s": {"rev-vdW-DF2": [11.6, 11.9, 12.1], "r²SCAN+rVV10": [11.3, 11.6, 11.8], "optB88-vdW": [11.8, 12.1, 12.2], "RPBE": [13.0, 13.1, 13.1], "range": [1.7, 1.5, 1.3], "range_without_RPBE": [0.5, 0.5, 0.4]}}, "backward": {"rev-vdW-DF2_zero_point_change_to_the_top_eV": 0.0, "rev-vdW-DF2_prefactor_over_the_top_at_300_°C_per_s": "2.4e+12", "log10_rate_constant_per_s": {"rev-vdW-DF2": [8.8, 9.4, 9.9], "r²SCAN+rVV10": [8.6, 9.3, 9.7], "optB88-vdW": [9.0, 9.6, 10.0], "RPBE": [7.0, 8.0, 8.7], "range": [2.0, 1.6, 1.3], "range_without_RPBE": [0.4, 0.3, 0.3]}}, "from_the_gas": {"about": "Of an ideal gas that is trapped at every collision, and then either leaves or takes this step, on 15 sites a nm².", "collisions_per_site_and_s_at_10_Pa": [5500.0, 5000.0, 4600.0], "log10_chance_per_collision": {"rev-vdW-DF2": [0.0, 0.0, 0.0], "r²SCAN+rVV10": [0.0, 0.0, 0.0], "optB88-vdW": [0.0, 0.0, 0.0], "RPBE": [0.0, 0.0, 0.0], "range": [0.0, 0.0, 0.0], "range_without_RPBE": [0.0, 0.0, 0.0]}}}, "in_rev-vdW-DF2": {"apart": {"MoOCl3*": "Mo to 4 Mo and 2 Si; Cl to 1 Mo (×2); Cl to 1 Si; O to 2 Mo and 1 Si", "MoOCl2*": "Mo to 3 Mo and 2 Si; Cl to 1 Mo; O to 1 Mo and 1 Si", "Cl*": "Cl to 1 Mo and 1 Si"}, "along_the_path": {"before": {"eV_against_the_top_on_the_structures_mesh": -0.09, "parting_Mo1–Cl4_Å": 2.65, "bonded": "Mo to 3 Mo and 2 Si; Cl to 1 Mo (×2); O to 1 Si"}, "top": {"eV_against_the_top_on_the_structures_mesh": 0.0, "parting_Mo1–Cl4_Å": 3.65, "bonded": "Mo to 3 Mo and 2 Si; Cl to 1 Mo (×2); O to 1 Si"}, "after": {"eV_against_the_top_on_the_structures_mesh": -0.12, "parting_Mo1–Cl4_Å": 3.95, "bonded": "Mo to 3 Mo and 2 Si; Cl to 1 Mo; Cl to 1 Mo and 1 Si; O to 1 Si"}}, "at_the_top": {"bonds_to_the_slab_Å": {"Mo1–Si(s)": [2.5, 2.66], "Mo1–Mo(s)": [2.65, 2.78, 3.2], "Cl2–Mo(s)": [2.5], "Cl4–Mo(s)": [2.47], "O5–Si(s)": [1.72]}, "own_bonds_Å": {"Mo1–Cl2": 2.45, "Mo1–Cl3": 2.39, "Mo1–O5": 1.87}, "bader_charge_e": -1.68, "bader_charges_e": {"Mo1": 1.14, "Cl2": -0.51, "Cl3": -0.54, "Cl4": -0.54, "O5": -1.22}, "work_function_eV": {"clean": 4.7, "with_it": 5.46}, "d_band_centre_of_the_bonded_atoms_when_clean_eV": -0.34, "largest_move_of_a_slab_atom_Å": 0.22, "wavenumbers_cm-1": "61i 49 66 94 105 140 157 172 207 241 256 284 328 468 648", "structure_Å": "Mo1 0.00 0.00 1.12; Cl2 1.83 1.29 2.11; Cl3 0.75 -1.75 2.56; Cl4 -3.49 -0.68 1.94; O5 -1.15 1.42 1.55; Mo(s) 1.26 -1.30 -1.51; Mo(s) -0.74 0.12 -1.55; Mo(s) 1.71 1.36 -0.39; Si(s) -0.79 2.34 0.14; Si(s) -0.77 -2.14 0.08; Mo(s) -3.12 -1.15 -0.46"}}, "notes": ["In RPBE the top lies below the reactants or the products, so the barrier is only the rise to the higher of those."], "run_times": ["a search for a fragment's poses with the learned potential PET-MAD (77 atoms): 956 s on 16 vCPUs (AMD EPYC).", "a search for a step's saddles with the learned potential PET-MAD (77 atoms): 720 s on 16 vCPUs (AMD EPYC).", "rev-vdW-DF2 search for a saddle and its ends in our DFT code, with the learned potential PET-MAD choosing the steps, 2 runs (77 atoms): 272 to 1,200 s each on 16 vCPUs (AMD EPYC).", "rev-vdW-DF2 relaxation of a slab in our DFT code (72 atoms): 31 s on 16 vCPUs (AMD EPYC).", "rev-vdW-DF2 single point on a slab in our DFT code, with a search for lower electronic states, 3 runs (72 to 77 atoms): 19 to 334 s each on 16 vCPUs (AMD EPYC).", "r²SCAN+rVV10 single point on a slab in our DFT code, with a search for lower electronic states, 2 runs (72 to 77 atoms): 95 to 178 s each on 16 vCPUs (AMD EPYC).", "optB88-vdW single point on a slab in our DFT code, with a search for lower electronic states, 2 runs (72 to 77 atoms): 30 to 65 s each on 16 vCPUs (AMD EPYC).", "RPBE single point on a slab in our DFT code, with a search for lower electronic states, 2 runs (72 to 77 atoms): 39 to 48 s each on 16 vCPUs (AMD EPYC).", "searches for saddles and their ends with a learned potential, and not DFT (77 atoms): 31 s on one shared H100.", "rev-vdW-DF2 force constants of an adsorbate by finite differences in our DFT code (77 atoms): 516 s on 16 vCPUs (AMD EPYC)."]}